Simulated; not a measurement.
{"property": "migration barrier of a dopant or an impurity", "host": "SiC", "host_structure": "4H", "guest": "B", "defect": "interstitial B", "charge": 1, "unpaired_electrons": 0, "choice_of_charge": "A rough first look in r²SCAN tried the charges +3, +1 and −1. This one was taken as the lowest of those over part of the gap. It needn't be the stable one at a given Fermi level.", "definition": "The highest point of the lowest path that was found on which the guest can travel without end in at least one direction, counted from the defect's lowest form (a form is a relaxed local minimum), at a fixed charge and spin. As for diffusion in equilibrium, the path needn't pass through that form, though a guest that starts there has to get out of it first. The guest may take a host atom's site while that atom stays beside it (within 3.3 Å for the lowest form, unless the path has a lower one, and about 4.7 Å on the way, or 0.3 Å more in the larger cell). It leaves out the energy to form the defect, and any trapping at others.", "method": "Plane-wave PAW DFT in our DFT code, on the host's r²SCAN lattice, with the supercell fixed and all atoms free. Forms were relaxed from many starts and joined by climbing-image elastic bands, in r²SCAN at 420 eV, in 96 sites with one mean-value k-point. The search then went on from its low forms and hops in 400 sites with one mean-value k-point. In all it took 105 relaxations and 93 bands in r²SCAN. r²SCAN's barrier is from single points on the deciding structures, at 520 eV with 2×2×2 k-points. HSE06's adds to each of those the change from r²SCAN to HSE06 in the 96-site cell, where both relaxed the forms and the bands. HSE06 had no search of its own. The barrier has no spin polarisation. Single points at 420 eV, with the searches' k-points, then tested the lowest form and the highest saddle against r²SCAN's triplet and, if that lay under 2.5 eV above, against a start with opposite spins. Warnings about magnetism can come from those. A charged cell has a uniform background, and no correction, which would nearly cancel in a barrier. There is no zero-point, thermal, spin–orbit or added dispersion term.", "known_errors": "Against measured barriers of interstitials, r²SCAN missed 13 in covalent semiconductors, mostly silicon, by 0.11 eV on average (at worst 0.75 too low); 5 of H, Li and He in TiO₂, SnO₂ and In₂O₃ by 0.42 eV on average (at worst 1.15 too low); and 10 loosely measured ones, most in nitrides, by 0.43 eV on average (at worst 1.15 too low). HSE06 did about as well. None was of a halogen or in HfO₂, ZrO₂ or Al₂O₃, and a measured barrier can include trapping or be along a harder direction. The search can miss a lower form or path. A second one, with other random starts and twice the effort, moved 3 of 97 barriers by over 0.1 eV. VASP, on the same structures, came within 0.02 eV of 18 r²SCAN barriers of closed-shell defects in hosts with a gap, on average, and 0.11 at worst.", "migration_barrier_eV": {"r2SCAN": 0.94, "HSE06": 1.01}, "r2SCAN_barrier_is_for_travel": "within the (0 0 1) plane", "directions": {"about": "These are r²SCAN's as relaxed, and those by extent count from form A. Directions and planes are in the conventional cell, and stand for their equivalents, which together may span more dimensions than one path does. All but the lowest had a lighter search, and so are upper bounds.", "r2SCAN_barriers_by_extent_of_travel_eV": {"within the (0 0 1) plane": 0.93, "in all three dimensions": 1.52}}, "path": {"about": "Structures and energies here are r²SCAN's as relaxed, before the final single points, and energies count from form A. A letter stands for all of a form's copies by symmetry, and a hop may be taken either way. Up to five of the lowest forms are listed, with those on the path. Other atoms than those named may lie well off their sites.", "forms": {"A": {"r2SCAN_energy_eV": 0.0, "is": "B between the sites. Nearest to the guest are 3 C at 1.74 Å."}, "B": {"r2SCAN_energy_eV": 0.49, "is": "B 0.6 Å from a site of C, with a displaced C atom 1.3 Å from it. Nearest to the guest are 1 C at 1.34 Å and 1 Si at 1.80 Å."}, "C": {"r2SCAN_energy_eV": 0.54, "is": "B between the sites. Nearest to the guest are 3 C at 1.70 to 1.73 Å and 3 Si at 1.95 to 1.97 Å."}, "D": {"r2SCAN_energy_eV": 0.56, "is": "B 0.7 Å from a site of C. Nearest to the guest are 1 C at 1.34 Å and 1 Si at 1.80 Å."}, "E": {"r2SCAN_energy_eV": 0.65, "is": "B 0.7 Å from a site of C. Nearest to the guest are 1 C at 1.34 Å and 1 Si at 1.79 Å."}}, "hops": [{"hop": 1, "between": ["A", "E"], "largest_moves": "B by 1.8 Å", "r2SCAN_energies_along_it_eV": [0.0, 0.6, 0.93, 0.84, 0.65], "is_the_highest": true}], "a_sequence_of_hops_that_repeats": [1, 1], "at_the_highest_saddle": "Nearest to the guest are 1 C at 1.39 Å and 1 Si at 1.88 Å."}, "r2SCAN_as_relaxed_by_sites_in_the_supercell_eV": {"96": 1.01, "400": 0.93, "96, for the larger cell's form and saddle": 1.01}, "structures": {"about": "The cells are the host's r²SCAN ones. The atoms are those within 4.5 Å of the guest, in Å from it, as r²SCAN relaxed them. The saddle needn't lie beside the lowest form.", "space_group": "P6_3mc (186)", "conventional_cell_ang": [[3.078, 0.0, 0.0], [-1.539, 2.665, 0.0], [0.0, 0.0, 10.077]], "supercell_ang": [[15.388, 0.0, 0.0], [-7.694, 13.326, 0.0], [0.0, 0.0, 20.153]], "lowest_form": ["B 0.00 0.00 0.00", "C -1.46 0.84 0.44", "C 1.46 0.84 0.44", "C 0.00 -1.69 0.44", "Si 1.64 -0.95 1.15", "Si -1.64 -0.94 1.15", "Si 0.00 1.89 1.15", "Si 1.47 0.85 -1.49", "Si 0.00 -1.70 -1.50", "Si -1.47 0.85 -1.50", "C -1.58 -0.91 -2.13", "C 1.58 -0.91 -2.13", "C 0.00 1.82 -2.13", "C 0.00 1.78 2.99", "C 1.54 -0.89 2.99", "C -1.55 -0.89 2.99", "C -3.10 -1.79 0.43", "C 3.10 -1.79 0.43", "C 0.00 3.58 0.43", "Si 0.00 0.00 3.61", "Si 3.08 1.78 1.08", "Si -3.08 1.78 1.08", "Si 0.00 -3.56 1.08", "Si 0.00 3.57 -1.48", "Si 3.09 -1.78 -1.48", "Si -3.09 -1.78 -1.48", "C 3.06 1.76 -2.08", "C 0.00 -3.53 -2.09", "C -3.06 1.76 -2.09", "Si 0.00 1.79 -4.00", "Si 1.55 -0.90 -4.00", "Si -1.55 -0.90 -4.00"], "highest_saddle": ["B 0.00 0.00 0.00", "C 0.00 -0.98 0.99", "Si 0.00 -0.78 -1.71", "Si -1.67 -0.02 1.33", "Si 1.68 -0.02 1.33", "C -1.53 1.71 0.55", "C 1.54 1.71 0.55", "C -1.63 0.00 -2.12", "C 1.64 0.00 -2.12", "Si -1.54 1.73 -1.38", "Si 1.55 1.73 -1.38", "Si 0.00 2.64 1.19", "Si 0.00 -2.79 1.29", "C -3.08 -0.93 0.56", "C 3.09 -0.93 0.56", "C 0.00 2.62 -1.97", "C 0.00 -2.64 -1.98", "Si -3.08 -0.91 -1.37", "Si 3.09 -0.91 -1.37", "C -1.56 -0.03 3.16", "C 1.57 -0.03 3.16", "Si 0.00 0.87 3.75", "C -1.53 -3.58 0.57", "C 1.54 -3.58 0.57", "C 0.00 2.63 3.08", "Si -1.53 -3.55 -1.33", "Si 1.54 -3.55 -1.33", "C 0.00 -2.74 3.15", "Si -3.09 2.64 1.19", "Si 3.10 2.64 1.19", "Si -1.58 -0.01 -3.96", "Si 1.59 -0.01 -3.96", "Si -3.08 -2.71 1.19", "Si 3.09 -2.71 1.19", "C 0.00 4.40 0.56", "Si -1.54 -1.83 3.75", "Si 1.55 -1.83 3.75"]}, "warnings_in_any_run_including_those_set_aside": {"cutoff_below_recommended": "The cutoff of 420 eV is below the recommended 500 eV.", "neb_end_point": "The last end point has a residual force of 0.142 eV/Å, so the barrier from this end point is underestimated.", "lost_moment": "An atom or the cell lost its initial magnetic moment."}, "run_times": ["a first look at one charge, with several r²SCAN relaxations side by side, in our DFT code (97 atoms): 136 s on 16 vCPUs (AMD EPYC).", "a stretch of the search, which is many r²SCAN relaxations and elastic bands, in our DFT code, 4 runs (97 to 401 atoms): 610 to 6,337 s each on 16 vCPUs (AMD EPYC).", "r²SCAN single point, in our DFT code, 2 runs (97 atoms): 11 to 13 s each on 16 vCPUs (AMD EPYC).", "r²SCAN single point, at the higher cutoff and on the finer mesh, in our DFT code, 3 runs (401 atoms): 276 to 305 s each on 16 vCPUs (AMD EPYC).", "relaxations in r²SCAN and then in HSE06, in our DFT code (97 atoms): 51 s on 16 vCPUs (AMD EPYC).", "elastic bands in r²SCAN and then in HSE06, with their ends' relaxations, in our DFT code, 2 runs (97 atoms): 222 to 336 s each on 16 vCPUs (AMD EPYC).", "HSE06 single point, in our DFT code (97 atoms): 40 s on 16 vCPUs (AMD EPYC).", "r²SCAN single points that test a closed shell against spin-polarised states, in our DFT code (401 atoms): 628 s on 16 vCPUs (AMD EPYC).", "r²SCAN and HSE06 single points that test a closed shell against spin-polarised states, in our DFT code, 2 runs (97 atoms): 234 to 237 s each on 16 vCPUs (AMD EPYC)."]}